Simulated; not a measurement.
{"formula": "Zn", "space_group": "P6_3/mmc", "property": "the phonon spectrum, its stability, and the vibrational entropy and zero-point energy", "method": {"name": "harmonic phonons, starting from the crystal as relaxed in r²SCAN", "program": "dft", "settings": {"functional": "PBEsol"}, "run_in": "PBEsol", "as_run": ["The crystal was first relaxed again in that method, from 14.34 to 14.12 Å³ per atom."], "by_quantity": ["standard entropy: PBEsol, harmonic, at 298 K, on the crystal relaxed again in that", "heat capacity: PBEsol, harmonic, at constant volume, at 298 K, on the crystal relaxed again in that", "highest phonon at Γ without LO–TO splitting: PBEsol, harmonic, on the crystal relaxed again in that"], "in_general": "Force constants come from frozen waves, after relaxing the crystal again if the functional is another, and the LO–TO splitting from Born charges. Anharmonicity is left out, so a structure that heat keeps stable can have imaginary modes. Soft modes depend strongly on the cell, and therefore on the functional. Nine in ten simple crystals' entropies lie within 6% of measured ones (76 tests; CRC Handbook; Robie and Hemingway, 1995). The DFT code gives the forces and Born charges. Our own scripts find the force constants and frequencies at the calculated wavevectors. phonopy interpolates between them, and the scripts sum over its modes."}, "notes": ["Dispersion: every mode's frequency in cm⁻¹ along three lines from Γ, in the reciprocal axes of the conventional cell, up to the wave that doubles the primitive cell. A point with * is interpolated. On a superlattice under 10 Å across, a low mode with * can be off by half or more, as one was in HfVGe."], "structure": {"cell": {"a": 2.623, "c": 4.812}, "sites": [["Zn", "2c", "1/3", "2/3", 0.25]], "relaxed_in": "r²SCAN", "starting_structure": "a measured one from the Crystallography Open Database"}, "values": {"has_no_imaginary_phonon_by_PBEsol": true, "lowest_optical_phonon_at_Γ_(negative_if_imaginary)_by_PBEsol_in_cm⁻¹": 78, "highest_phonon_at_Γ_without_the_LO_shift_by_PBEsol_in_cm⁻¹": 158, "lowest_phonon_among_the_waves_that_double_the_cell_(negative_if_imaginary)_by_PBEsol_in_cm⁻¹": 62, "most_imaginary_phonon_(negative_or_0_if_there_is_none)_by_PBEsol_in_cm⁻¹": 0, "top_of_the_phonon_spectrum_by_PBEsol_in_cm⁻¹": 223, "mean_phonon_frequency_by_PBEsol_in_cm⁻¹": 125, "ratio_of_the_lowest_phonon_gap's_upper_edge_to_its_lower_(1_if_there_is_no_gap)_by_PBEsol": 1, "zero-point_energy_by_PBEsol_in_meV_per_atom": 23.3, "vibrational_entropy_at_298_K_by_PBEsol_in_J/(K·mol_of_atoms)": 40.3, "harmonic_heat_capacity_at_298_K_by_PBEsol_in_J/(K·mol_of_atoms)": 24.1}, "notes_on_the_results": {"notes": ["Harmonic phonons with PBEsol, by frozen waves at 8 distinct wavevectors, interpolated by phonopy from a superlattice that is at least 9 Å across. The crystal was first relaxed again in that method, from 14.34 to 14.12 Å³ per atom. The electrons are smeared by 0.15 eV, which weakens any anomaly that comes from the Fermi surface.", "Structure in PBEsol: {\"group\": \"P6_3/mmc\", \"cell\": {\"a\": 2.615, \"c\": 4.769}, \"sites\": [[\"Zn\", \"2c\", \"1/3\", \"2/3\", 0.25]]} Neighbours: Zn has 12 Zn (6 at 2.61 and 6 at 2.82 Å) [anticuboctahedron].", "Stability: no mode is imaginary at the wavevectors that were calculated, and the interpolation finds none between them, though it can miss a weak instability to a uniform strain.", "At Γ the optical modes are at 78 (×2) and 158 cm⁻¹. The whole spectrum's top is 223 cm⁻¹.", "On the zone's boundary, where a wave doubles the cell, the lowest mode at each point is 62 cm⁻¹ at A, 68 cm⁻¹ at M and 78 cm⁻¹ at L. The softest moves the atoms mostly perpendicular to c.", "The spectrum has no gap wider than 6 cm⁻¹.", "The mean frequency is 125 cm⁻¹. At 298 K the root-mean-square displacement along one axis, averaged over all directions, is 0.117 Å. On a superlattice under 10 Å across they may be off by 5% or more, since it has few of the long waves on which they rest.", "The zero-point energy is 23.3 meV per atom, and the vibrational free energy, with it, is −45 meV per atom at 298 K, −200 at 600 K and −467 at 1000 K. At 298 K the entropy is 40.3 and the heat capacity at constant volume 24.1 J/(K·mol of atoms), which is 97% of 3R. These leave out anharmonicity, thermal expansion and the electrons' part.", "Along (ζ, 0, 0), ζ = 0: 0 (×3), 78 (×2), 158; ζ = 1/8*: 26, 49, 85, 86, 106, 150; ζ = 1/4: 48, 88, 102, 129, 153, 160; ζ = 3/8*: 63, 103, 112, 120, 195, 206; ζ = 1/2: 68, 90, 120, 127, 211, 223.", "Along (ζ, ζ, 0), ζ = 0: as above; ζ = 1/6*: 51, 98, 111, 119, 169, 171; ζ = 1/4: 51, 78, 133, 147, 194, 201; ζ = 1/3*: 46 (×2), 163, 178 (×2), 193; ζ = 1/2: 68, 90, 120, 127, 211, 223.", "Along (0, 0, ζ), ζ = 0: as above; ζ = 1/8*: 19 (×2), 27, 77 (×2), 154; ζ = 1/4*: 36 (×2), 53, 75 (×2), 143; ζ = 3/8*: 51 (×2), 70 (×2), 80, 126; ζ = 1/2: 62 (×4), 104 (×2)."]}, "run_times": {"this_calculation": ["PBEsol single point, 2 runs (2 atoms): 1 s (405 k-points) and 4 s (10,752 k-points) on 4 vCPUs (Intel Xeon).", "PBEsol single point, 9 runs: from 6 s (2 atoms, 10,752 k-points) to 95 s (8 atoms, 2,688 k-points) on 16 vCPUs, summing to 5.5 min.", "PBEsol relaxation, 2 runs (2 atoms, 5 steps): 10 s (3,971 k-points) and 20 s (8,750 k-points) on 4 vCPUs (Intel Xeon).", "phonopy, phonon spectrum and thermal properties from given force constants (2 atoms): 1 s on 4 vCPUs (Intel Xeon).", "phonopy, phonon dispersion from given force constants (2 atoms): 1 s on 4 vCPUs (Intel Xeon).", "Together these used 90 vCPU-minutes."]}}